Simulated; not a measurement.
{"formula": "NiSnTeO6", "space_group": "P-31c", "property": "dielectric response", "method": {"name": "r²SCAN+U (U = 2.4 eV on Ni) finite displacements for the vibrations and the Born charges, by forces and Berry phases, and HSE06 perturbation theory for the electronic permittivity, at 0 K, in its magnetic order", "program": "dft", "known_error": "In our tests of this method on magnetic insulators in which HSE06 gave a value, most of them with a U, the electronic permittivity was typically 5% from the measured one (12 crystals, whose mean errors reached 10%), and the static one typically 7% (15, many measured at room temperature, whose mean errors reached 21%)."}, "notes": ["Perturbation theory here doesn't take r²SCAN with spin, so the electronic permittivity is HSE06's, on the same structure.", "The indices and the reflectance, at normal incidence, hold well below the gap and above the vibrations, and the polarisability is by Clausius and Mossotti's relation. A single permittivity is a mean over directions, and the single index and the reflectance follow from the mean electronic permittivity. The principal indices are listed lowest first, and the birefringence is their spread.", "Tensors have x along a and y in the plane of a and b, and a Born tensor is that of the atom at its site's listed position, with a row for each direction of the field.", "The listed frequencies are harmonic, at Γ and transverse, with each degenerate set given once. Stability away from Γ wasn't calculated.", "The values leave out spin–orbit coupling.", "The remaining notes are on the crystal's structure and ground state.", "In our tests on oxides of divalent Mn or Ni, the gap in r²SCAN with a U was mostly too narrow, by up to 1.8 eV.", "r²SCAN+U can choose the wrong magnetic order, or give one to a crystal that really has none."], "caution": "Some of these results are doubtful; see the notes after them.", "structure": {"cell": {"a": 5.073, "c": 8.894}, "sites": [["Ni", "2c", "1/3", "2/3", 0.25], ["Sn", "2b", 0, 0, 0], ["Te", "2d", "2/3", "1/3", 0.25], ["O", "12i", 0.0173, 0.3512, 0.6296]], "relaxed_in": "r²SCAN+U (U = 2.4 eV on Ni)", "starting_structure": "a calculated one from the Alexandria database"}, "values": {"static_permittivity": 11.2, "electronic_permittivity": 4.22, "ionic_permittivity": 6.94, "refractive_index": 2.05, "principal_refractive_indices": [2.001, 2.08, 2.08], "birefringence": 0.08, "reflectance_below_the_gap": 0.119, "electronic_polarisability_Å3_per_formula_unit": 12.2, "static_permittivity_tensor": [[10.6, 0, 0], [0, 10.6, 0], [0, 0, 12.4]], "electronic_permittivity_tensor": [[4.33, 0, 0], [0, 4.33, 0], [0, 0, 4.0]], "born_charges_e": [{"site": "Ni", "mean": 1.92, "tensor": [[2.16, 0, 0], [0, 2.16, 0], [0, 0, 1.44]]}, {"site": "Sn", "mean": 4.73, "tensor": [[4.57, -0.49, 0], [0.49, 4.57, 0], [0, 0, 5.05]]}, {"site": "Te", "mean": 5.29, "tensor": [[5.52, 0, 0], [0, 5.52, 0], [0, 0, 4.85]]}, {"site": "O", "mean": -1.99, "tensor": [[-1.82, -0.07, 0.23], [-0.09, -2.27, -0.75], [0.16, -0.83, -1.89]]}], "infrared_active_frequencies_cm-1": [163, 176, 184, 224, 232, 311, 337, 338, 447, 468, 498, 634, 640, 700], "permittivity_that_each_adds": [0.28, 0.83, 1.05, 0.4, 0.25, 0.58, 0.55, 0.04, 0.71, 0.42, 0.98, 0.45, 0.15, 0.25], "other_optical_frequencies_cm-1": [142, 163, 184, 224, 271, 334, 355, 372, 397, 437, 452, 480, 516, 520, 542, 584, 657, 744, 748, 762], "highest_polar_longitudinal_frequency_cm-1": 770}, "ground_state": {"method": "r²SCAN+U", "program": "dft", "energy_above_hull_meV_per_atom": 40, "magnetic_order": "antiferromagnetic"}, "notes_on_the_results": {"notes": ["Of the 6.94 that the ions add to the mean permittivity, 1.05 comes from the vibration at 184 cm⁻¹ (kinetic energy 39% O, 31% Sn, 17% Te and 13% Ni), 0.98 from that at 498 cm⁻¹ (88% O) and 0.83 from that at 176 cm⁻¹ (56% Ni, 18% Sn, 15% O and 12% Te). The lowest vibration that adds 0.1 or more is at 163 cm⁻¹ (82% Sn and 16% O), and adds 0.28. The polar vibrations' mean frequency, weighted by what each adds and taken over inverse squares, is 259 cm⁻¹.", "The lowest optical vibration's kinetic energy is 46% Te, 29% Ni and 25% O, and the highest one's 88% O and 11% Te.", "Where the gap without exact exchange is narrow or closed, as it is here, HSE06's electronic permittivity can be far off.", "The structure's symmetry forbids piezoelectricity.", "For comparison, the crystal was relaxed again and calculated wholly in PBEsol, with a U of 6.2 eV on Ni. Its volume there is 0.6% larger. Its gap on the k-mesh is then 0.97 eV. That gives a mean electronic permittivity of 5.09 and a static one of 12.7, with the lowest vibration at 137 cm⁻¹. That relaxation, and any run in PBEsol with phonons or Berry phases, count in this record's times, but not in its values.", "The remaining notes are on the crystal's structure and ground state.", "The crystal lies 40 meV per atom above another structure of this formula, one built by analogy with a form of NiPtTeO₆, in space group P4_2nm."]}, "run_times": {"this_property": ["r²SCAN+U finite-difference Γ-point phonons with their ground state (18 atoms, 144 k-points, spin-polarised): 5.0 min on 16 vCPUs (AMD EPYC).", "r²SCAN+U single point with Berry-phase polarisation, 10 runs (18 atoms, 320 k-points, spin-polarised): 17 to 85 s each on 16 vCPUs (AMD EPYC), summing to 9.2 min.", "HSE06 single point (18 atoms, 48 k-points, spin-polarised): 63 s on 16 vCPUs (AMD EPYC).", "HSE06 DFPT permittivity and Born charges with their ground state (18 atoms, 48 k-points, further k-points of its own for the field's response, spin-polarised): 6.0 min on 32 vCPUs (AMD EPYC).", "PBEsol+U single point, 2 runs (18 atoms, spin-polarised): 12 s (48 k-points) and 39 s (320 k-points) on 4 vCPUs (AMD EPYC).", "PBEsol+U single point (18 atoms, 384 k-points, spin-polarised): 15 s on 16 vCPUs (AMD EPYC).", "PBEsol+U relaxation (18 atoms, 48 k-points, spin-polarised, 5 steps): 21 s on 4 vCPUs (AMD EPYC).", "PBEsol+U relaxation (18 atoms, 144 k-points, spin-polarised, 2 steps): 13 s on 16 vCPUs (AMD EPYC).", "PBEsol+U single point with band energies, 2 runs (18 atoms, 320 k-points, spin-polarised): 13 s (bands at 15 k-points) and 24 s (bands at 72 k-points) on 16 vCPUs (AMD EPYC).", "PBEsol+U DFPT Γ-point phonons, permittivity and Born charges with their ground state (18 atoms, 144 k-points, further k-points of its own for the field's response, spin-polarised): 3.0 min on 16 vCPUs (AMD EPYC).", "Together these used 8.4 vCPU-hours."]}}